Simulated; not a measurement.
{"formula": "CdS", "space_group": "P6_3mc", "property": "the elastic constants, and the bulk, shear and Young's moduli", "method": {"name": "small strains, starting from the crystal as relaxed in r²SCAN+D3", "program": "our DFT code", "run_in": "r²SCAN+D3", "as_run": ["Our DFT code strained the relaxed crystal, in r²SCAN+D3."], "in_general": "The cell is strained slightly along each independent direction, its atoms are relaxed, and the elastic constants are read from the stresses, in the ground state's own method and magnetic order. The moduli are Hill's means for a dense polycrystal at 0 K. They say how a perfect crystal gives at first, and nothing of when it yields or breaks. Our DFT code, VASP or ABINIT gives the forces and stresses, and our own scripts fit the constants to them. Outside our DFT code they also relax the atoms, and they correct VASP's stress for its cutoff."}, "notes": ["Our DFT code strained the relaxed crystal, in r²SCAN+D3."], "structure": {"cell": {"a": 4.144, "c": 6.728}, "sites": [["Cd", "2b", "1/3", "2/3", 0], ["S", "2b", "1/3", "2/3", 0.3773]], "relaxed_in": "r²SCAN+D3", "starting_structure": "a measured one from the Crystallography Open Database"}, "values": {"bulk_modulus_in_GPa": 63, "shear_modulus_in_GPa": 16, "Young's_modulus_in_GPa": 45}, "notes_on_the_results": {"notes": ["Elastic constants in GPa (atoms relaxed under strains of about 1%, x along a and y in the plane of a and b): C₁₁ = 85.7, C₁₂ = 54.9, C₁₃ = 47.3, C₃₃ = 94.1, C₄₄ = 14.2.", "A polycrystal, by Hill's mean: bulk modulus 62.7 GPa, shear modulus 16.2 GPa, Young's modulus 44.8 GPa, Poisson's ratio 0.38."]}, "run_times": {"this_calculation": ["Our DFT code, r²SCAN+D3 relaxation in a fixed cell for the elastic constants, 5 runs (4 atoms, 245 k-points, 3 steps): 7 to 35 s each on 4 vCPUs (Intel Xeon), summing to 89 s."]}}